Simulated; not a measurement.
{"step": "Ni(CH2CHCH2)2* → Ni(CH2CHCH2)* + CH2CHCH2*", "covered_by": "C2H5*, 5 in the cell, or 5.3 a nm²", "face": "NiAl(110)", "about": "Part of a network of reactions for the thermal atomic layer deposition of NiAl on itself. The slab was cut from the crystal at rev-vdW-DF2's lattice (a = 2.881 Å), and is 6.2 Å thick, with its lowest 50% of atoms held and Al and Ni outermost. In rev-vdW-DF2 it had the lowest surface energy of 8 endings of 5 low-index faces that aren't polar, each in its smallest cell, at chemical potentials midway between those of the film's equilibria with its two neighbouring solids. In rev-vdW-DF2's tests of this slab with Cl, CO and an adatom, a finer k-mesh than the energies' moved an energy of adsorption by up to 0.02 eV (1.2%), a wider cell (where the site was the same) by 0.01 eV (1.1%), and more held layers by 0.04 eV (2.9%), where the percentages are of those energies' mean size.", "method": "Plane-wave PAW DFT in our DFT code. rev-vdW-DF2 made the structures and vibrations, from starts that learned potentials proposed, and r²SCAN+rVV10, optB88-vdW and RPBE are single points on those structures. optB88-vdW is close kin to rev-vdW-DF2, so their agreement shows little. RPBE has no dispersion, so it binds large fragments too weakly, to the slab and to each other. A star marks what is adsorbed. Energies are electronic, with no zero-point energy unless they say so. PET-MAD ran with D3 dispersion. The slab is Al32Ni32, with its lowest 32 atoms held, in a cell of 0.94 nm² by 27.5 Å, with a dipole correction. Its k-mesh is 2×2 shifted for structures and 3×3 for energies, which are extrapolated from a Gaussian smearing of 0.2 eV. Each energy had a search for lower electronic states. rev-vdW-DF2's also tested for a magnet, and the other methods have spin only where it found one. In a bond or a structure the slab's atoms are marked (s) and the layer's (l), and z is from the slab's highest atom under the layer alone. Atoms count as bonded within 1.22 times the sum of their covalent radii plus 0.1 Å, and hollows of different stacking aren't told apart. Wavenumbers are with the slab held still, so by the reduced mass the stretch of a bond to one of its atoms is too low, by up to about half where that atom is much the lighter. The layer is held still too, so the stretch of a heavy atom's bond to one of its light atoms can be several times too low. The layer's copies are spectators, and whatever the equation names is added to them. Every structure has that same count, which stay whole on the slab but are arranged anew, and its energy is taken against the layer alone, as its own search arranged it, which needn't be the lowest way. What is added can squeeze the spectators into the rest of a small cell, which can cost more than on a wide face at this coverage. Only a metal atom that is added, bare or in a complex, may bond to spectators, and not if one of its ligands is their like. Any other bond to one counts as another species, and so as another step. Whether such a layer would form, or last at a process's temperature, isn't tested here. Each reactant and product is at its lowest found, in a cell of its own with the whole layer. But Ni(CH2CHCH2)2* was sought by landing the free molecule, so a lower form may lie behind a barrier. A path may pass through such a form, and the values still count from the given one.", "the_layer_alone_in_rev-vdW-DF2": {"copies_by_their_bonds": {"C to 1 Al": 4, "C to 1 Al and 1 Ni": 1}}, "search": "The learned potential PET-MAD began 32 scans, tried tops in 80 further arrangements of the spectators, and refined the lowest. DFT tried 1 of its lowest paths, and a lower one may exist. Moves between sites, of the spectators too, are taken to be faster than the step.", "known_errors": ["Against 15 barriers of small molecules on Ru, Rh, Ir and NiAl, derived from measurements (three are those of functionals that match molecular beams, one of them RPBE), the mean absolute error was 0.41 eV (46% of the mean size) in rev-vdW-DF2, 0.50 (55%) in r²SCAN+rVV10, 0.35 (39%) in optB88-vdW and 0.16 (18%) in RPBE. On average rev-vdW-DF2 put the 7 from the gas 0.56 eV (77%) too low, the 5 splittings on the surface 0.29 eV (31%) too low and the 3 recombinations 0.28 eV (22%) too high. In rev-vdW-DF2, 29 differences between them of over 0.2 eV (0.87 on average) were 58% off, and 86% had the right sign. So rev-vdW-DF2 missed our pass mark (0.2 eV and 25%, with differences under 50% off and 85% right in sign). RPBE met it. Trends between faces are barely tested. No measured case had a halogen, a precursor or a large ligand, or was on Mo or a silicide.", "In all 26 whole reactions that were checked against tabulated enthalpies (of metal halides, carbonyls and RuO₄), all four methods put the way from the gaseous precursor to the film too far uphill, by a mean 1.6 to 1.9 eV a molecule (47% to 57% of the mean size). Their spread doesn't show this error, and how it's shared among the steps is unknown.", "That check is of clean faces. Among spectators only two values were checked, water's binding among O on Ru and CO's barrier to burning among O on Rh (with 0.44 of a layer, against the measured 0.5), and the mean absolute error was 0.18 eV (20% of the mean size) in rev-vdW-DF2, 0.33 (37%) in r²SCAN+rVV10, 0.18 (21%) in optB88-vdW and 0.27 (30%) in RPBE. These are too few for a pass.", "A lower arrangement may exist. A fragment that is no step's reactant has seldom had such a start.", "Of 161 random states and tops on covered faces, a search twice as long from another seed found one lower by over 0.1 eV for 29 (18%), by 1.12 eV at most, and only a higher one for 25. It found one for 1 of the 2 that had none.", "In 14 random cases with no spin in the narrower cells, VASP's r²SCAN+rVV10 gave the saddles' heights over their two ends within 0.008 eV of this program's on average (1.0% of their mean size), and 0.04 eV at worst."], "outcome": "The top is a saddle that was converged on DFT's forces, with a negative curvature along its mode. DFT relaxations from its two sides gave the structures before and after it. Those could stop at 0.05 eV/Å, so either may be a shelf and no true minimum.", "top_above_the_reactants_eV": {"covered": {"rev-vdW-DF2": 1.69, "r²SCAN+rVV10": 1.68, "optB88-vdW": 1.67, "RPBE": 3.27, "range": "1.60 eV, 77% of their mean size (0.02 eV without RPBE)"}, "clean": {"rev-vdW-DF2": 0.13, "r²SCAN+rVV10": 0.22, "optB88-vdW": 0.04, "RPBE": -0.07}}, "top_above_the_free_molecule_eV": {"covered": {"rev-vdW-DF2": 1.22, "r²SCAN+rVV10": 1.06, "optB88-vdW": 1.11, "RPBE": 3.6, "range": "2.54 eV, 145% of their mean size (0.16 eV without RPBE)", "signs": "agree"}, "clean": {"rev-vdW-DF2": -0.84, "r²SCAN+rVV10": -0.87, "optB88-vdW": -0.96, "RPBE": 0.49}}, "rise_of_the_top_from_the_clean_face_eV": {"rev-vdW-DF2": 2.06, "r²SCAN+rVV10": 1.93, "optB88-vdW": 2.07, "RPBE": 3.12, "range": "1.19 eV, 52% of their mean size (0.14 eV without RPBE)", "signs": "agree"}, "rates": {"about": "By transition-state theory, at kT/h over the highest in free energy of the top and the two sides, with no tunnelling, diffusion or count of equivalent paths. Where two fragments meet, a constant is per site, and is to be multiplied by both coverages. The adsorbate's atoms vibrate harmonically on a rigid slab, with imaginary modes and those under 50 cm⁻¹ raised to that, which understates the entropy of what is loosely bound. They leave out the layer's own vibrations and the entropy of its arrangements. The products apart have no energy here, so no rise to them is counted.", "°C": [200, 300, 400], "forward": {"rev-vdW-DF2_zero_point_change_to_the_top_eV": -0.03, "rev-vdW-DF2_prefactor_over_the_top_at_300_°C_per_s": "5.6e+11", "log10_rate_constant_per_s": {"rev-vdW-DF2": [-6.0, -2.9, -0.7], "r²SCAN+rVV10": [-5.8, -2.7, -0.5], "optB88-vdW": [-5.8, -2.7, -0.5], "RPBE": [-22.8, -16.7, -12.5], "range": [17.0, 14.0, 12.0], "range_without_RPBE": [0.2, 0.2, 0.2]}}, "from_the_gas": {"about": "Of an ideal gas that is trapped at every collision, and then either leaves or takes this step, on 15 sites a nm². It assumes a free way to where the path begins, which may be a ready hole in the layer, so the real chance may be orders of magnitude lower.", "collisions_per_site_and_s_at_10_Pa": [6800.0, 6200.0, 5700.0], "log10_chance_per_collision_if_the_way_in_is_free": {"rev-vdW-DF2": [-18.0, -15.5, -13.8], "r²SCAN+rVV10": [-16.3, -14.1, -12.6], "optB88-vdW": [-16.8, -14.6, -13.0], "RPBE": [-43.4, -36.5, -31.6], "range": [27.1, 22.4, 19.0], "range_without_RPBE": [1.7, 1.4, 1.2]}}}, "in_rev-vdW-DF2": {"apart": {"Ni(CH2CHCH2)2*": "it lies clear of the slab"}, "along_the_path": {"before": {"eV_against_the_top_on_the_structures_mesh": -0.64, "parting_Ni1–C5_Å": 1.97, "bonded": "Ni to 1 Al and 2 Ni; C to 1 Al"}, "top": {"eV_against_the_top_on_the_structures_mesh": 0.0, "parting_Ni1–C5_Å": 2.6, "bonded": "Ni to 1 Al and 2 Ni; C to 1 Al"}, "after": {"eV_against_the_top_on_the_structures_mesh": -0.47, "parting_Ni1–C5_Å": 3.25, "bonded": "Ni to 2 Al and 2 Ni; C to 1 Al"}}, "at_the_top": {"bonds_to_the_slab_Å": {"Ni1–Al(s)": [2.32], "Ni1–Ni(s)": [2.44, 2.59], "C7–Al(s)": [2.12]}, "own_bonds_Å": {"C2–C5": 1.35, "C5–C7": 1.46, "C10–C13": 1.35, "Ni1–C15": 2.01, "C13–C15": 1.46}, "bader_charge_e": -1.07, "bader_charges_e": {"Ni1": -0.2, "C2": -0.06, "C5": -0.07, "C7": -0.54, "C10": -0.07, "C13": -0.03, "C15": -0.19}, "work_function_eV": {"the_layer_alone": 4.17, "with_it": 4.19}, "wavenumbers_cm-1": "76i 61 85 102 111 115 134 150 179 188 212 236 256 317 393 426 451 606 636 641 650 857 863 920 936 950 957 984 1008 1014 1017 1180 1205 1256 1285 1369 1390 1407 1425 1585 1590 2943 2993 2994 3023 3040 3051 3078 3107 3121 3127", "to_the_nearest_spectators_Å": ["H8–H(l) 1.75", "H17–H(l) 1.84", "Ni1–H(l) 2.48"], "structure_Å": "Ni1 0.00 0.00 1.44; C2 2.64 0.28 3.80; H3 3.74 0.27 3.83; H4 2.13 1.01 4.43; C5 1.95 -0.60 3.05; H6 0.86 -0.59 3.18; C7 2.51 -1.64 2.18; H8 3.56 -1.78 2.41; H9 1.99 -2.60 2.34; C10 -0.49 0.13 5.34; H11 -0.39 0.75 6.23; H12 -0.11 -0.89 5.40; C13 -1.06 0.61 4.21; H14 -1.43 1.64 4.23; C15 -1.28 -0.15 2.98; H16 -1.20 -1.23 3.16; H17 -2.24 0.09 2.53; Al(s) -1.13 0.91 -0.37; Ni(s) 1.41 0.82 -0.57; Ni(s) -0.17 -1.34 -0.59; Al(s) 2.26 -1.41 0.09; H(l) 4.81 -1.89 1.18; H(l) -3.87 -0.23 1.73; H(l) -0.30 -2.45 1.71"}}, "notes": ["Ni(CH2CHCH2)2* is bound differently on the clean face (Ni to 2 Al and 2 Ni; C to 1 Al (×2)), so the two faces' values are of unlike states.", "The two faces' tops are bound in unlike ways, so their difference includes a change of path.", "Where a top lies below the reactants or the products, the barrier is only the rise to the higher of those.", "In RPBE the reactant lies above the free molecule at this structure, so barriers and rates from that state mean little there."], "run_times": ["a search for a fragment's layers with the learned potential PET-MAD (148 atoms): 3,799 s on 16 vCPUs (AMD EPYC).", "anneals by molecular dynamics, and relaxations with a learned potential, and not DFT (99 atoms): 113 s on one shared H100.", "relaxations with a learned potential, and not DFT (99 atoms): 2 s on one shared H100.", "rev-vdW-DF2 relaxation of a slab in our DFT code, 5 runs (99 atoms): 65 to 1,312 s each on 16 vCPUs (AMD EPYC, Intel Xeon).", "rev-vdW-DF2 single point on a slab in our DFT code, with a search for lower electronic states, 4 runs (99 to 116 atoms): 28 to 274 s each on 16 vCPUs (AMD EPYC, Intel Xeon).", "a search for a fragment's poses with the learned potential PET-MAD (81 atoms): 449 s on 16 vCPUs (AMD EPYC).", "a search for a step's saddles with the learned potential PET-MAD, 2 runs (81 to 116 atoms): 1,567 to 3,673 s each on 16 vCPUs (AMD EPYC, Intel Xeon).", "a search for a fragment's poses among spectators with the learned potential PET-MAD (116 atoms): 1,798 s on 16 vCPUs (AMD EPYC).", "rev-vdW-DF2 search for a saddle and its ends in our DFT code, with the learned potential PET-MAD choosing the steps (116 atoms): 734 s on 16 vCPUs (Intel Xeon).", "r²SCAN+rVV10 single point on a slab in our DFT code, with a search for lower electronic states, 2 runs (99 to 116 atoms): 81 to 119 s each on 16 vCPUs (AMD EPYC).", "optB88-vdW single point on a slab in our DFT code, with a search for lower electronic states, 2 runs (99 to 116 atoms): 53 to 257 s each on 16 vCPUs (AMD EPYC, Intel Xeon).", "RPBE single point on a slab in our DFT code, with a search for lower electronic states, 2 runs (99 to 116 atoms): 39 to 42 s each on 16 vCPUs (AMD EPYC).", "rev-vdW-DF2 force constants of an adsorbate by finite differences in our DFT code, 3 runs (116 atoms): 351 to 500 s each on 16 vCPUs (AMD EPYC)."]}